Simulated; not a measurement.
{"formula": "Ta5B2P", "space_group": "I4/mcm", "property": "Bader charges", "method": {"name": "r²SCAN, with Bader's analysis of the density", "program": "our DFT code", "known_error": "In our tests on over 100 crystals, our DFT code's and VASP's mean charges of an element differed by 0.01 e in the median, and by about 0.3 e at most, in perchlorates, where our DFT code's match a calculation with all the electrons."}, "notes": ["Sites are numbered by element in the order of the structure's list, and are given only where an element's atoms differ by 0.05 e or more.", "A Bader charge is not an oxidation state: in a salt it's usually smaller, and in an alloy it also counts how the atoms share the space.", "Our own script averages the atoms' charges, and gives any maximum of the density on a bond between two like atoms of a non-metal or metalloid to those atoms.", "Electrons between the atoms, as in an electride, count as an atom's unless the density has a maximum there.", "The values leave out spin–orbit coupling."], "values": {"mean_charges_e": {"Ta": 0.92, "B": -1.41, "P": -1.77}, "charges_of_unlike_sites_e": {"Ta1": 0.7, "Ta2": 0.97}, "mean_basin_volumes_Å3": {"Ta": 14.0, "B": 10.8, "P": 17.2}}, "structure": {"cell": {"a": 6.167, "c": 11.47}, "sites": [["Ta", "4c", 0, 0, 0], ["Ta", "16l", 0.1669, 0.6669, 0.1411], ["B", "8h", 0.3827, 0.8827, 0], ["P", "4a", 0, 0, 0.25]], "relaxed_in": "r²SCAN", "starting_structure": "a calculated one from the Alexandria database"}, "ground_state": {"method": "r²SCAN", "program": "our DFT code", "energy_above_hull_meV_per_atom": 0, "magnetic_order": "none"}, "run_times": {"this_property": ["Our DFT code, r²SCAN single point with Bader charges (16 atoms, 432 k-points): 70 s on 4 vCPUs (AMD EPYC)."]}}